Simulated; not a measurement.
{"property": "capture of carriers at a defect's level", "host": "monoclinic HfO₂", "formula": "HfO2", "space_group": "P2_1/c", "defect": "an interstitial Hf", "symbol": "Hf_i", "level": "(0/-1)", "series": ["Capture at the levels of Hf_i in monoclinic HfO₂", "Capture at the (0/-1) level of Hf_i in monoclinic HfO₂, alone and with a neighbouring defect", "Capture at the (0/-1) level of interstitials in monoclinic HfO₂", "Capture at the (0/-1) level of interstitial Hf, in several hosts"], "method": "Every value is calculated by DFT, and not measured, in our plane-wave PAW DFT code. Each is under its method's name: the screened hybrid HSE06; DD-r²SCAN, which is r²SCAN with a share of 1/ε∞ = 0.22 of unscreened exact exchange; the middle-range hybrid HISS; or plain r²SCAN, whose gap is too narrow. The cell has 144 sites, on r²SCAN's lattice, with one mean-value k-point and smooth cutoffs centred on 510 eV (HSE06 and HISS) and 540 eV (DD-r²SCAN and r²SCAN). Each charge's start came from a search of many sites, shapes and spins in r²SCAN and HSE06. HSE06 relaxed those starts. To find two states that a downhill path joins, one charge's structure is then given the other charge and relaxed. Each method relaxed both states at those spins, and followed each along the line through the minima, with closed shells kept unpolarised. Lower electronic states were searched for at both minima's structures, and not at the other points. The points take a looser SCF tolerance than the default, which moved a test's energy by under 0.2 meV. Where the carrier leaves its orbital on the defect, the difference of the two curves is extended as a straight line. Levels have Kumagai and Oba's correction (Phys. Rev. B 89, 195205), and count from that method's own band edges. The ions beyond the cell are added, as a second vibration that a point charge displaces, to the relaxation energies, Huang–Rhys factors, light, barriers and cross-sections. Cross-sections follow Alkauskas, Yan and Van de Walle (Phys. Rev. B 90, 075202), on each method's anharmonic curves. All take HSE06's electron–phonon coupling with the bands within 26 meV of the edge, uncorrected for the cell's charge, and a point charge's Sommerfeld factor at HSE06's harmonic mean mass. That analysis is by our own code. There is no spin–orbit coupling, dispersion term, vibrational entropy or narrowing of the gap by vibrations.", "lab_check": {"result": "This kind missed most of the marks that were set before it was compared with measurements. Only its levels passed. The figures are HSE06's, mostly for Si, Ge and GaN, and no gate oxide or silicon nitride was checked.", "levels": "Passed in HSE06 and DD-r²SCAN, and missed in the other two. 55 of 57 were found, and missed by 0.13 eV on average (10% of the gap), and by up to 0.67. DD-r²SCAN's missed by 0.13, HISS's by 0.18 and r²SCAN's by 0.28. Differences within a host missed by 0.14 eV, which is 90% of their mean size, though those over 0.2 eV had the right sign in 93% of pairs. The only three in oxides (Ga₂O₃ and ZnO) were all about 0.4 eV too shallow (34 to 71% of their depth). HSE06's gaps of GaN and AlN are 8% too narrow, and the other hybrids' 5 to 16% too wide. Oxides' gaps may be further off.", "relaxation_energies": "Missed. 20 were too large by 0.17 eV on average (53% of the measured mean), as an offset and not a factor, and the other hybrids' were larger still. In GaN about 0.07 eV of that comes from how the measured ones are defined. Changes within a host were good to 28%, and those over 0.1 eV had the right sign in 96% of pairs. Ten phonon energies were 37% too low, largely as they leave out the ions beyond the cell.", "light": "Missed. All 16 energies were too low, by 0.45 eV on average (17%; DD-r²SCAN's missed by 12% and HISS's by 11%) and by up to 1.3 in ZnO, though changes over 0.2 eV within a host all had the right sign. Ten widths in GaN were within 11% on average, but their order was unreliable.", "cross_sections": "Missed badly. 30 of 44 got a value. The 16 that release under three times their relaxation energy were off by a median factor of 10, and by up to 10⁵. The other 14 were off by a median factor of about 6,000, and by up to 10¹⁰ or more, nearly all too low, as were all 7 at attractive centres.", "barriers": "Missed. The cross-sections' own had a value for only 11, which missed by 0.02 eV on average, or as much as their size. Of the 16 classical barriers on the curves, 8 were under 0.1 eV, and the rest were 0.12 to 2.3 eV. So a high barrier or a small cross-section here doesn't show that the real capture is slow."}, "known_error": "A random sample, of 69 levels of 25 defects, was repeated in HSE06 in a cell about twice as large, at one k-point. In gaps over 2 eV the levels moved by 0.3% of the gap on average, the relaxation energies by 1.5% of their mean and the barriers by 5% of theirs. In narrower gaps those were 1.3%, 7% and 27%, the last mostly in a few cases. Cross-sections typically moved under twofold, but at worst by over 10⁵ (in Ge). By the later, fuller set of those repeats, about one in nine distances between the minima, and one in seven Huang–Rhys factors, moved by 10% or more. Searching 26 crossings in all coordinates changed their barriers by about 20% of their mean, and lowered 5 by over 0.1 eV. In a small cell, VASP's HSE06 repeated 172 sums of the two relaxation energies to 0.3% of their mean in the wider gaps, and to 0.5% in the narrower. In one more it ended in another electronic state, and was 55% higher. A barrier that rests on an extended curve is rough. Searching 47 defects again, with three times the random moves, found a state that was over 0.1 eV lower at 5 of their 154 stable charges (3%), all in oxides.", "definitions": "Q is the mass-weighted distance along the straight line from the higher charge's minimum (x = 0) to the lower's (x = 1). A charge's relaxation energy is its energy at the other's structure above its own minimum. Its phonon energy is from the cell's curvature along Q about that minimum, and its Huang–Rhys factor counts the phonons in its relaxation. A barrier on the curves is the least classical energy at which the two states meet, with the carrier at its band's edge. Tunnelling or a crossing off the line can make a real activation energy far lower, and a repulsive centre's field adds to it. Marcus's is (released − λ)²/4λ, for the mean relaxation energy λ, where the two are within twofold. A capture is inverted if it releases more than the final charge's relaxation energy. Light's energies are vertical ones, between the level and that band's edge. They're given where they lie in the gap and both charges keep the carrier on the defect, and don't show that it glows. A width is at half height, for a Gaussian. It takes one vibration along the line for all those in the cell, and so is narrower than they would give wherever soft and stiff ones both take part. A cross-section is for direct capture by many phonons alone, into one final structure, and is the coefficient over √(3kT/m), with the density-of-states mass. It leaves out capture through excited or hydrogen-like states, other vibrations, Auger capture and light, so a real one can be far larger. The carrier is taken to be in its band, though many oxides trap holes by themselves. A host's atom between the sites, with an empty site beside it, has sometimes just swung aside by about 1 Å, with its bonds whole. A small v is a vacancy.", "notes_with_values_in_HSE06_unless_they_name_another_method": ["In this host HSE06 traps a hole with no defect, about 0.11 eV from its band's edge. So a defect binds one only by as much as its level is deeper than that.", "Some of these results are doubtful; see the notes after them."], "band_gap_eV": {"HSE06": 5.72, "DD-r²SCAN": 6.58, "HISS": 6.58, "r²SCAN": 4.59}, "level_above_valence_band_eV": {"HSE06": 5.2, "DD-r²SCAN": 5.69, "HISS": 5.92, "r²SCAN": 4.41}, "distance_between_the_minima_u½Å": {"HSE06": 5.56, "DD-r²SCAN": 5.78, "HISS": 5.68, "r²SCAN": 9.36}, "longest_move_of_an_atom_Å": {"HSE06": 0.34, "DD-r²SCAN": 0.35, "HISS": 0.35, "r²SCAN": 0.6}, "part_of_each_relaxation_energy_from_ions_beyond_the_cell_eV": 0.28, "states": [{"charge": 0, "net_spin_μB": 0, "structure_in_HSE06": "One Hf lies between the sites, with 6 O at 2.11 to 2.76 Å and 3 Hf at 2.58 to 2.83 Å.", "relaxation_energy_eV": {"HSE06": 0.68, "DD-r²SCAN": 0.74, "HISS": 0.75, "r²SCAN": 0.66}, "phonon_energy_meV": {"HSE06": 11, "DD-r²SCAN": 11, "HISS": 11, "r²SCAN": 9}, "Huang_Rhys_factor": {"HSE06": 41.0, "DD-r²SCAN": 45.0, "HISS": 45.0, "r²SCAN": 44.0}}, {"charge": -1, "net_spin_μB": 1, "structure_in_HSE06": "One Hf lies between the sites, with 6 O at 2.12 to 2.51 Å and 3 Hf at 2.61 to 2.84 Å.", "relaxation_is_a_rough_one_from_an_extended_curve_in": "HSE06, DD-r²SCAN, HISS and r²SCAN", "relaxation_energy_eV": {"HSE06": 0.86, "DD-r²SCAN": 0.98, "HISS": 1.0, "r²SCAN": 1.01}, "phonon_energy_meV": {"HSE06": 17, "DD-r²SCAN": 17, "HISS": 17, "r²SCAN": 15}, "Huang_Rhys_factor": {"HSE06": 38.0, "DD-r²SCAN": 44.0, "HISS": 45.0, "r²SCAN": 52.0}}], "electron_capture": {"reaction": "Hf_i(0) + e⁻ → Hf_i(-1)", "centre": "neutral", "energy_released_eV": {"HSE06": 0.52, "DD-r²SCAN": 0.89, "HISS": 0.66, "r²SCAN": 0.18}, "barrier_rests_on_an_extended_curve_in": "DD-r²SCAN, HISS and r²SCAN", "barrier_on_the_curves_eV": {"HSE06": 0.04, "DD-r²SCAN": 0.0, "HISS": 0.03}, "Marcus's_barrier_eV": {"HSE06": 0.02, "DD-r²SCAN": 0.0, "HISS": 0.01, "r²SCAN": 0.13}, "absorbed_light_that_frees_the_carrier_eV": {"HSE06": 1.2, "DD-r²SCAN": 1.63, "HISS": 1.41, "r²SCAN": 0.83}, "doubts_on_the_cross_section": "A value over 2.7e-14 cm² passes what s-wave scattering allows at 300 K, so it only shows that the capture is very fast.", "direct_multiphonon_cross_section_at_300_K_cm²": {"HSE06": 1.4e-14, "DD-r²SCAN": 5.6e-14, "HISS": 1.7e-14}, "its_range_among_the_hybrids_in_decades": 0.6, "in_HSE06": {"coupling_eV_per_u½Å": 0.026, "coupling_taken_at": "Hf_i(-1)", "Sommerfeld_factor_at_300_K": 1.0, "coefficient_at_300_K_cm³_per_s": 1.3e-07, "cross_section_cm²": {"150 K": 1.5e-14, "450 K": 1.2e-14}, "its_activation_energy_near_300_K_eV": -0.01}}, "hole_capture": {"reaction": "Hf_i(-1) + h⁺ → Hf_i(0)", "centre": "attractive", "energy_released_eV": {"HSE06": 5.2, "DD-r²SCAN": 5.69, "HISS": 5.92, "r²SCAN": 4.41}, "barrier_rests_on_an_extended_curve_in": "r²SCAN", "barrier_on_the_curves_eV": {"HSE06": "over 2.5", "DD-r²SCAN": "over 2.5", "HISS": "over 2.5", "r²SCAN": "over 2.5"}, "Marcus's_barrier_eV": {"HSE06": "over 2.5", "DD-r²SCAN": "over 2.5", "HISS": "over 2.5", "r²SCAN": "over 2.5"}, "emitted_light_eV": {"HSE06": 4.52, "DD-r²SCAN": 4.95, "HISS": 5.16, "r²SCAN": 3.75}, "its_width_at_0_K_eV": {"HSE06": 0.39, "DD-r²SCAN": 0.39, "HISS": 0.39, "r²SCAN": 0.38}, "doubts_on_the_cross_section": "In HSE06 the capture releases over three times its relaxation energy, where one vibration gives far too little, and other routes usually take over. An attractive centre often captures much faster through its hydrogen-like states.", "direct_multiphonon_cross_section_at_300_K_cm²": {"HSE06": "under 1e-24", "DD-r²SCAN": "under 1e-24", "HISS": "under 1e-24"}, "in_HSE06": {"coupling_eV_per_u½Å": 0.0038, "coupling_taken_at": "Hf_i(-1)", "Sommerfeld_factor_at_300_K": 15.0}}, "agreement_between_methods": {"the_level_lies": {"in the gap's upper half": "HSE06, DD-r²SCAN, HISS and r²SCAN"}, "the_lower_barrier_on_the_curves_is": {"the electron's": "HSE06, DD-r²SCAN, HISS and r²SCAN"}, "the_electron's_capture_is": {"not inverted": "HSE06, DD-r²SCAN, HISS and r²SCAN"}, "the_hole's_capture_is": {"inverted": "HSE06, DD-r²SCAN, HISS and r²SCAN"}, "range_of_λ_among_the_hybrids_as_percent_of_its_mean": 13}, "atoms_in_HSE06": {"orbital_that_takes_the_carrier": "By Löwdin's projections at x = 0.5 and one k-point, which can make like atoms differ, it has 19% on Hf3 (mostly d), 16% on Hf1 (mostly d), 14% on Hf2 (mostly d), 8% on Hf5 (mostly d) and 6% on Hf4 (mostly d), and 5% on the half of the atoms that is furthest from the defect.", "bonds_and_near_distances_that_change_most_Å_from_0_to_-1": ["O7–Hf1 3.013 → 2.508", "O6–Hf1 2.763 → 3.255", "Hf8–O7 2.343 → 2.559", "Hf7–O6 2.240 → 2.098", "O5–Hf1 2.331 → 2.198", "Hf6–O5 2.224 → 2.120"], "columns": "atom | place at x = 0, in Å from the defect's middle | move to x = 1, in Å | moments at x = 0 and 1, in μB | Bader charges likewise", "nearest_atoms": ["Hf1 | 0.00 0.00 0.00 | -0.23 -0.17 -0.18 | 0.00 0.24 | 1.40 1.30", "O1 | 0.35 1.10 -1.76 | 0.01 0.04 0.02 | 0.00 0.01 | -1.38 -1.39", "O2 | -0.34 1.81 1.06 | 0.04 -0.12 -0.11 | 0.00 0.02 | -1.39 -1.39", "O3 | 0.19 -0.80 1.99 | -0.05 -0.01 -0.05 | 0.00 0.02 | -1.41 -1.41", "O4 | 0.81 -1.84 -0.78 | 0.06 -0.08 -0.04 | 0.00 0.01 | -1.40 -1.40", "O5 | -1.96 -1.22 0.32 | -0.09 -0.05 0.05 | 0.00 0.01 | -1.44 -1.43", "Hf2 | -1.70 0.33 1.91 | 0.00 -0.01 0.01 | 0.00 0.14 | 2.48 2.41", "Hf3 | 2.08 -0.16 -1.56 | 0.00 0.03 0.10 | 0.00 0.24 | 2.46 2.34", "O6 | 2.44 1.30 0.06 | 0.19 0.08 -0.02 | 0.00 0.04 | -1.43 -1.42", "Hf4 | -1.12 2.45 -0.87 | -0.01 -0.01 -0.01 | 0.00 0.06 | 2.46 2.44", "O7 | -1.55 -1.23 -2.27 | 0.11 0.07 0.14 | 0.00 0.00 | -1.42 -1.43", "Hf5 | 1.49 -2.36 1.23 | -0.02 0.06 -0.03 | 0.00 0.06 | 2.71 2.68", "Hf6 | -3.67 -2.29 1.26 | -0.01 0.01 0.01 | 0.00 0.00 | 2.76 2.74", "Hf7 | 4.09 2.46 -0.91 | 0.04 0.02 -0.01 | 0.00 0.01 | 2.77 2.76", "Hf8 | -2.81 -2.29 -3.94 | -0.02 -0.02 -0.02 | 0.00 0.00 | 2.77 2.76"]}, "curves_in_HSE06": {"columns": "x | Q in u½Å | the cell's energy in eV above its own minimum, of Hf_i(0) | of Hf_i(-1). Brackets mark a point that the curve leaves out, as one charge's electrons are changing their state there or before it, and a dash one that wasn't obtained.", "points": ["-1.74 | -9.66 | 2.687 | –", "-1.41 | -7.82 | 1.471 | –", "-1.04 | -5.78 | 0.671 | –", "-0.61 | -3.40 | 0.191 | (0.785)", "0.00 | 0.00 | 0.000 | (0.522)", "0.25 | 1.39 | 0.024 | 0.377", "0.50 | 2.78 | 0.093 | 0.198", "0.75 | 4.17 | 0.213 | 0.057", "1.00 | 5.56 | 0.400 | 0.000", "1.41 | 7.82 | 0.930 | 0.200", "1.68 | 9.36 | 1.544 | 0.639", "1.97 | 10.94 | 2.488 | 1.445", "2.23 | 12.42 | 3.801 | 2.664"]}, "host_crystal": {"primitive_cell_Å": ["5.1136 0.0000 -0.0068", "0.0000 5.1816 0.0000", "-0.8647 0.0000 5.2237"], "supercell_matrix": [[-1, 2, -1], [1, 2, 1], [2, -1, -1]], "nearest_image_Å": 12.4, "means_over_directions_in_r²SCAN": {"optical_permittivity": 4.55, "static_permittivity": 17.6, "mean_longitudinal_optical_phonon_meV": 83}, "masses_of_one_band_and_valley_in_HSE06": {"electron": {"density_of_states": 1.6, "harmonic_mean": 1.3}, "hole": {"density_of_states": 3.1, "harmonic_mean": 2.7}}}, "notes_on_the_results": {"notes_with_values_in_HSE06_unless_they_name_another_method": ["At the other charge's structure Hf_i(0) has a lower electronic state than the one whose values are given: by 0.11 eV in DD-r²SCAN (net spin 0 μB) and 0.09 eV in HISS (net spin 0 μB).", "In r²SCAN an atom ended over 0.25 Å from its start, so the values are for another structure than HSE06's.", "In r²SCAN an atom moves by over 0.6 Å, so one straight vibration describes the change only roughly."]}, "run_times": ["HSE06 relaxation and search for lower electronic states in our DFT code, 3 runs (145 atoms): 45 to 58 s each on one H200.", "HSE06 in our DFT code: both charges' relaxations, the points of both curves, and the searches for lower electronic states (145 atoms): 330 s on one H200.", "HSE06 relaxation of the perfect supercell, and band edges in the primitive cell, in our DFT code (144 atoms): 19 s on one H200.", "HSE06 electron–phonon couplings with the band edges in our DFT code (145 atoms): 185 s on one H200.", "DD-r²SCAN in our DFT code: both charges' relaxations, the points of both curves, and the searches for lower electronic states (145 atoms): 356 s on one H200.", "DD-r²SCAN relaxation of the perfect supercell, and band edges in the primitive cell, in our DFT code (144 atoms): 17 s on one H200.", "HISS in our DFT code: both charges' relaxations, the points of both curves, and the searches for lower electronic states (145 atoms): 451 s on one H200.", "HISS relaxation of the perfect supercell, and band edges in the primitive cell, in our DFT code (144 atoms): 49 s on one H200.", "r²SCAN in our DFT code: both charges' relaxations, the points of both curves, and the searches for lower electronic states (145 atoms): 1,651 s on 32 vCPUs (AMD EPYC).", "r²SCAN relaxation of the perfect supercell, and band edges in the primitive cell, in our DFT code (144 atoms): 20 s on 32 vCPUs (AMD EPYC)."]}